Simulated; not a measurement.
{"formula": "YAgSi2", "space_group": "Cmcm", "property": "plasma frequency and Fermi velocity", "method": {"name": "r²SCAN", "program": "The DFT code and BoltzTraP2 26.3.1", "known_error": "In our tests on 28 metals, its plasma frequencies missed the measured ones by 13% in the median and were mostly too high, most of all in the magnets Fe and FeSn, at 1.7 and 2.6 times the measured."}, "notes": ["BoltzTraP2 interpolated the bands from 1640 irreducible k-points. The sums over the Fermi surface are at 300 K, without spin–orbit coupling. The plasma frequency is Drude's, unscreened. All electrons are taken to have one mean free path λ, which isn't calculated. Correlations that make electrons heavier are left out."], "values": {"plasma_frequency_eV": 3.77, "rms_fermi_velocity_1e5_m_per_s": 6.83, "resistivity_times_mean_free_path_1e-16_ohm_m2": 24.7, "lowest_plasma_frequency_eV": 3.57, "highest_plasma_frequency_eV": 4.09, "resistivity_times_mean_free_path_along_best_axis_1e-16_ohm_m2": 22.8, "resistivity_times_mean_free_path_along_worst_axis_1e-16_ohm_m2": 26.5}, "structure": {"cell": {"a": 4.101, "b": 17.503, "c": 4.162}, "sites": [["Y", "4c", 0, 0.0952, 0.25], ["Ag", "4c", 0, 0.7514, 0.25], ["Si", "4c", 0, 0.3379, 0.25], ["Si", "4c", 0, 0.4683, 0.25]], "relaxed_in": "r²SCAN", "starting_structure": "a calculated one from the Alexandria database"}, "ground_state": {"method": "r²SCAN", "program": "dft", "energy_above_hull_meV_per_atom": 13, "magnetic_order": "none"}, "notes_on_the_results": {"notes": ["The plasma frequency is 4.09 eV along c, 3.63 along a and 3.57 along b, with a root mean square of 3.77. On their own k-mesh, these sums have 0.22 states per eV and atom at the Fermi level.", "The resistivity times λ is 22.8 × 10⁻¹⁶ Ω m² along c, 25.1 along a and 26.5 along b, with a harmonic mean of 24.7."]}, "run_times": {"this_property": ["r²SCAN single point with band energies (8 atoms, 320 k-points, bands at 108 k-points): 24 s on 4 vCPUs (AMD EPYC).", "r²SCAN single point with band energies, 6 runs (8 atoms, 320 k-points): from 6 s (bands at 238 k-points) to 23 s (bands at 1,640 k-points) on 16 vCPUs (AMD EPYC), summing to 74 s.", "BoltzTraP2, band interpolation and Boltzmann transport, 4 runs (8 atoms, 4 bands): from 5 s (108 irreducible k-points) to 15 s (1,640 irreducible k-points) on 4 vCPUs (AMD EPYC), summing to 32 s.", "Together these used 23 vCPU-minutes."]}}